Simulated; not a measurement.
{"formula": "YZn5", "space_group": "P6/mmm", "property": "electric field gradients and quadrupole couplings", "method": {"name": "r²SCAN", "program": "dft", "known_error": "In our tests on 74 crystals, 83 quadrupole couplings of various elements lay typically 10% from the measured ones, and within 25% four times in five, though small ones can be far off."}, "notes": ["The gradients are for atoms at rest. Vzz is the tensor's principal value of largest size. A coupling is the size of eQVzz/h, for the isotope's tabulated quadrupole moment Q (Stone, IAEA, INDC(NDS)-0833, 2021). A site's number counts its element's sites in the structure's order."], "caution": "Some of these results are doubtful; see the notes after them.", "values": {"sites": {"Y": {"Vzz_1e21_V_per_m2": -1.72, "asymmetry": 0.01}, "Zn1": {"Vzz_1e21_V_per_m2": -1.61, "asymmetry": 0.01, "Vzz_axis": "along c", "isotope": "67Zn", "quadrupole_coupling_size_MHz": 4.76, "highest_NQR_line_MHz": 1.43}, "Zn2": {"Vzz_1e21_V_per_m2": 2.07, "asymmetry": 0.01, "Vzz_axis": "along c", "isotope": "67Zn", "quadrupole_coupling_size_MHz": 6.1, "highest_NQR_line_MHz": 1.83}}}, "structure": {"cell": {"a": 4.219, "c": 6.671}, "sites": [["Y", "1a", 0, 0, 0], ["Zn", "1b", 0, 0, 0.5], ["Zn", "4h", "1/3", "2/3", 0.2943]], "relaxed_in": "r²SCAN", "starting_structure": "a calculated one from the Alexandria database"}, "ground_state": {"method": "r²SCAN", "program": "dft", "energy_above_hull_meV_per_atom": 65, "magnetic_order": "none"}, "notes_on_the_results": {"notes": ["At Y, a coarser mesh of k-points may change the gradient by up to a quarter, or by 0.04 × 10²¹ V/m² where it is small.", "The remaining notes are on the crystal's structure and ground state.", "The crystal's relaxation began in space group C2/m with 6 atoms in the primitive cell, and ended within 0.03 Å of the higher symmetry of space group P6/mmm.", "The crystal lies 65 meV per atom above another structure of this formula, one from the Materials Project in space group P6/mmm too but with its atoms arranged differently."]}, "run_times": {"this_property": ["r²SCAN single point with electric field gradients, 2 runs (6 atoms): 20 s (2,025 k-points) and 36 s (3,971 k-points) on 16 vCPUs (Intel Xeon)."]}}